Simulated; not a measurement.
{"material": "amorphous Si₁O₁.₄₅N₀.₃₆ on GaN", "family": "amorphous insulators on GaN and silicon carbide", "design": {"channel": "GaN", "host": "Si", "guest": null, "share": 0.3, "nitrogen": 0.2}, "what": "one periodic stack of amorphous Si₁O₁.₄₅N₀.₃₆ and GaN(0001), with two interfaces", "formula": "Ga120H18N138O72Si45", "method": "Quenched from the melt with the learned potential PET-MAD, and partly relaxed in r²SCAN with the channel's inner planes held. The barriers use this stack's line-up, HSE06 edges for the channel, and dielectric-dependent PBE0 edges for the vibrating glass. The channel is two mirrored halves, whose backs are capped with hydrogen and face each other across a gap.", "check_against_measurements": {"summary": "Barriers for holes were compared with 18 photoemission values from three groups, mostly of simple oxides on GaN. A change of insulator within one group's values was 0.63 eV off, against 1.03 eV for predicting no change, but among the metal oxides alone it was hardly better than predicting no change. Barriers for electrons failed the same check (1.6 eV off, no better than no change), and oxynitrides, the interface's own dipole and the other properties are unchecked.", "properties": {"barrier for holes": {"bar": "missed, with an error in a change of 0.63 eV, where 0.5 was allowed and predicting no change gives 1.03", "least_change_taken_as_resolved": "0.65 eV"}}, "failed": {"barrier for electrons": "an error in a change of 1.63 eV, against a bar of 0.50 and 1.60 for predicting no change"}}, "known_limit": "Against 12 measured cases on GaN and SiC, ten of this method's conduction edges were within about 0.8 eV, as often high as low. MgO's was about 3 eV too low, and that of an oxide of Al and Ti 1.5 eV too high. So a change in the barrier for electrons between insulators was no better than predicting none.", "caveats": ["By our own rule, a cell is partly crystallised if its cations' strongest Bragg peak is over half a perfect crystal's. Glassy ones have 0.15 to 0.4 of it, and some lie between.", "The hybrid's gaps of these glasses can miss those of real films by about 2 eV either way. Silica's is 9.9 eV against a measured 8.9 (Afanas'ev and Stesmans, 2000), and MgO's barriers on GaN are 2.3 eV for holes and 0.1 for electrons, against a measured 1.2 and 2.8 (Supardan and colleagues, 2019)."], "against_photoemission": "This very pair wasn't compared. In the check's SiO₂ on GaN, the barrier for holes is within 0.1 eV of the median of 2 series of measurements (whose values span 1.2 eV). Nitrogen moves the valence edge, and this design may miss by another amount.", "quench_ps": 13.8, "partly_crystallised": false, "strongest_bragg_peak_of_the_cations": 0.25, "barriers_ev": {"electrons": 2.953, "holes": 1.287}, "r2scan_gap_at_one_k_point_ev": 1.344, "largest_force_left_ev_angstrom": 0.087, "structure_from_learned_potential": {"lattice_angstrom": [[9.567, 5.524, 0.0], [-9.567, 5.524, 0.0], [0.0, 0.0, 47.243]], "sites_fractional": [["Ga", 0.9907, 0.4935, 0.5916], ["Ga", 0.1549, 0.8282, 0.5938], ["Ga", 0.9962, 0.9977, 0.5968], ["Ga", 0.1646, 0.3287, 0.5961], ["Ga", 0.3223, 0.6614, 0.5899], ["Ga", 0.3377, 0.1673, 0.5986], ["Ga", 0.4922, 0.4926, 0.5886], ["Ga", 0.6576, 0.8305, 0.5921], ["Ga", 0.4998, 0.9974, 0.5916], ["Ga", 0.655, 0.3161, 0.5955], ["Ga", 0.8255, 0.6647, 0.59], ["Ga", 0.8354, 0.1736, 0.6035], ["N", 0.1572, 0.6617, 0.5792], ["N", 0.3265, 0.9948, 0.5823], ["N", 0.1629, 0.1635, 0.5815], ["N", 0.3271, 0.4978, 0.5792], ["N", 0.4912, 0.8257, 0.5793], ["N", 0.495, 0.329, 0.5793], ["N", 0.656, 0.6643, 0.5784], ["N", 0.8269, 0.9995, 0.5843], ["N", 0.6688, 0.1619, 0.5794], ["N", 0.8223, 0.4921, 0.581], ["N", 0.9938, 0.8326, 0.5787], ["N", 0.9971, 0.3286, 0.5824], ["Ga", 0.1649, 0.6665, 0.538], ["Ga", 0.3322, 0.0006, 0.54], ["Ga", 0.1665, 0.1661, 0.5404], ["Ga", 0.3314, 0.4987, 0.538], ["Ga", 0.4996, 0.8332, 0.5379], ["Ga", 0.4992, 0.3306, 0.5386], ["Ga", 0.6655, 0.667, 0.5375], ["Ga", 0.8341, 0.0024, 0.541], ["Ga", 0.669, 0.1671, 0.5394], ["Ga", 0.8308, 0.4976, 0.539], ["Ga", 0.0002, 0.835, 0.5384], ["Ga", 0.9988, 0.3303, 0.5403], ["N", 0.0, 0.5, 0.5254], ["N", 0.1667, 0.8333, 0.5254], ["N", 0.0, 0.0, 0.5254], ["N", 0.1667, 0.3333, 0.5254], ["N", 0.3333, 0.6667, 0.5254], ["N", 0.3333, 0.1667, 0.5254], ["N", 0.5, 0.5, 0.5254], ["N", 0.6667, 0.8333, 0.5254], ["N", 0.5, 0.0, 0.5254], ["N", 0.6667, 0.3333, 0.5254], ["N", 0.8333, 0.6667, 0.5254], ["N", 0.8333, 0.1667, 0.5254], ["Ga", 0.0, 0.5, 0.484], ["Ga", 0.1667, 0.8333, 0.484], ["Ga", 0.0, 0.0, 0.484], ["Ga", 0.1667, 0.3333, 0.484], ["Ga", 0.3333, 0.6667, 0.484], ["Ga", 0.3333, 0.1667, 0.484], ["Ga", 0.5, 0.5, 0.484], ["Ga", 0.6667, 0.8333, 0.484], ["Ga", 0.5, 0.0, 0.484], ["Ga", 0.6667, 0.3333, 0.484], ["Ga", 0.8333, 0.6667, 0.484], ["Ga", 0.8333, 0.1667, 0.484], ["N", 0.1667, 0.6667, 0.4704], ["N", 0.3333, 1.0, 0.4704], ["N", 0.1667, 0.1667, 0.4704], ["N", 0.3333, 0.5, 0.4704], ["N", 0.5, 0.8333, 0.4704], ["N", 0.5, 0.3333, 0.4704], ["N", 0.6667, 0.6667, 0.4704], ["N", 0.8333, 1.0, 0.4704], ["N", 0.6667, 0.1667, 0.4704], ["N", 0.8333, 0.5, 0.4704], ["N", 0.0, 0.8333, 0.4704], ["N", 1.0, 0.3333, 0.4704], ["Ga", 0.1667, 0.6667, 0.429], ["Ga", 0.3333, 1.0, 0.429], ["Ga", 0.1667, 0.1667, 0.429], ["Ga", 0.3333, 0.5, 0.429], ["Ga", 0.5, 0.8333, 0.429], ["Ga", 0.5, 0.3333, 0.429], ["Ga", 0.6667, 0.6667, 0.429], ["Ga", 0.8333, 1.0, 0.429], ["Ga", 0.6667, 0.1667, 0.429], ["Ga", 0.8333, 0.5, 0.429], ["Ga", 0.0, 0.8333, 0.429], ["Ga", 1.0, 0.3333, 0.429], ["N", 0.0, 0.5, 0.4154], ["N", 0.1667, 0.8333, 0.4154], ["N", 0.0, 0.0, 0.4154], ["N", 0.1667, 0.3333, 0.4154], ["N", 0.3333, 0.6667, 0.4154], ["N", 0.3333, 0.1667, 0.4154], ["N", 0.5, 0.5, 0.4154], ["N", 0.6667, 0.8333, 0.4154], ["N", 0.5, 0.0, 0.4154], ["N", 0.6667, 0.3333, 0.4154], ["N", 0.8333, 0.6667, 0.4154], ["N", 0.8333, 0.1667, 0.4154], ["Ga", 0.0, 0.5, 0.374], ["Ga", 0.1667, 0.8333, 0.374], ["Ga", 0.0, 0.0, 0.374], ["Ga", 0.1667, 0.3333, 0.374], ["Ga", 0.3333, 0.6667, 0.374], ["Ga", 0.3333, 0.1667, 0.374], ["Ga", 0.5, 0.5, 0.374], ["Ga", 0.6667, 0.8333, 0.374], ["Ga", 0.5, 0.0, 0.374], ["Ga", 0.6667, 0.3333, 0.374], ["Ga", 0.8333, 0.6667, 0.374], ["Ga", 0.8333, 0.1667, 0.374], ["N", 0.1667, 0.6667, 0.3605], ["N", 0.3333, 1.0, 0.3605], ["N", 0.1667, 0.1667, 0.3605], ["N", 0.3333, 0.5, 0.3605], ["N", 0.5, 0.8333, 0.3605], ["N", 0.5, 0.3333, 0.3605], ["N", 0.6667, 0.6667, 0.3605], ["N", 0.8333, 1.0, 0.3605], ["N", 0.6667, 0.1667, 0.3605], ["N", 0.8333, 0.5, 0.3605], ["N", 0.0, 0.8333, 0.3605], ["N", 1.0, 0.3333, 0.3605], ["H", 0.3333, 1.0, 0.3389], ["H", 0.1667, 0.1667, 0.3389], ["H", 0.3333, 0.5, 0.3389], ["H", 0.5, 0.8333, 0.3389], ["H", 0.6667, 0.6667, 0.3389], ["H", 0.6667, 0.1667, 0.3389], ["H", 0.8333, 0.5, 0.3389], ["H", 0.0, 0.8333, 0.3389], ["H", 1.0, 0.3333, 0.3389], ["Ga", 0.0091, 0.5039, 0.0024], ["Ga", 0.1857, 0.8359, 0.9973], ["Ga", 0.0096, 0.0008, 0.001], ["Ga", 0.1761, 0.3342, 0.0027], ["Ga", 0.3405, 0.6664, 0.0025], ["Ga", 0.336, 0.1452, 0.9974], ["Ga", 0.5081, 0.494, 0.0023], ["Ga", 0.6743, 0.8362, 0.0008], ["Ga", 0.5121, 0.0103, 0.0013], ["Ga", 0.6793, 0.3352, 0.9969], ["Ga", 0.8456, 0.6754, 0.0001], ["Ga", 0.8462, 0.1749, 0.9984], ["N", 0.1756, 0.6674, 0.0157], ["N", 0.3414, 0.9941, 0.0155], ["N", 0.1781, 0.1663, 0.0124], ["N", 0.3434, 0.4992, 0.0146], ["N", 0.5073, 0.8371, 0.0124], ["N", 0.5038, 0.3225, 0.0115], ["N", 0.6715, 0.6657, 0.0136], ["N", 0.8432, 0.0052, 0.0136], ["N", 0.6842, 0.1745, 0.0138], ["N", 0.8407, 0.5059, 0.0135], ["N", 0.017, 0.8379, 0.0134], ["N", 0.0113, 0.3362, 0.0146], ["Ga", 0.1673, 0.6676, 0.0557], ["Ga", 0.3331, 0.9986, 0.0555], ["Ga", 0.1686, 0.1659, 0.0548], ["Ga", 0.3344, 0.4999, 0.0559], ["Ga", 0.501, 0.8346, 0.0549], ["Ga", 0.5005, 0.3299, 0.054], ["Ga", 0.6678, 0.6667, 0.0551], ["Ga", 0.8349, 0.0018, 0.0548], ["Ga", 0.6698, 0.1688, 0.0548], ["Ga", 0.8336, 0.5006, 0.0547], ["Ga", 0.0031, 0.8337, 0.0546], ["Ga", 0.0005, 0.3332, 0.0555], ["N", 0.0, 0.5, 0.0685], ["N", 0.1667, 0.8333, 0.0685], ["N", 0.0, 0.0, 0.0685], ["N", 0.1667, 0.3333, 0.0685], ["N", 0.3333, 0.6667, 0.0685], ["N", 0.3333, 0.1667, 0.0685], ["N", 0.5, 0.5, 0.0685], ["N", 0.6667, 0.8333, 0.0685], ["N", 0.5, 0.0, 0.0685], ["N", 0.6667, 0.3333, 0.0685], ["N", 0.8333, 0.6667, 0.0685], ["N", 0.8333, 0.1667, 0.0685], ["Ga", 0.0, 0.5, 0.1099], ["Ga", 0.1667, 0.8333, 0.1099], ["Ga", 0.0, 0.0, 0.1099], ["Ga", 0.1667, 0.3333, 0.1099], ["Ga", 0.3333, 0.6667, 0.1099], ["Ga", 0.3333, 0.1667, 0.1099], ["Ga", 0.5, 0.5, 0.1099], ["Ga", 0.6667, 0.8333, 0.1099], ["Ga", 0.5, 0.0, 0.1099], ["Ga", 0.6667, 0.3333, 0.1099], ["Ga", 0.8333, 0.6667, 0.1099], ["Ga", 0.8333, 0.1667, 0.1099], ["N", 0.1667, 0.6667, 0.1235], ["N", 0.3333, 1.0, 0.1235], ["N", 0.1667, 0.1667, 0.1235], ["N", 0.3333, 0.5, 0.1235], ["N", 0.5, 0.8333, 0.1235], ["N", 0.5, 0.3333, 0.1235], ["N", 0.6667, 0.6667, 0.1235], ["N", 0.8333, 1.0, 0.1235], ["N", 0.6667, 0.1667, 0.1235], ["N", 0.8333, 0.5, 0.1235], ["N", 0.0, 0.8333, 0.1235], ["N", 1.0, 0.3333, 0.1235], ["Ga", 0.1667, 0.6667, 0.1649], ["Ga", 0.3333, 1.0, 0.1649], ["Ga", 0.1667, 0.1667, 0.1649], ["Ga", 0.3333, 0.5, 0.1649], ["Ga", 0.5, 0.8333, 0.1649], ["Ga", 0.5, 0.3333, 0.1649], ["Ga", 0.6667, 0.6667, 0.1649], ["Ga", 0.8333, 1.0, 0.1649], ["Ga", 0.6667, 0.1667, 0.1649], ["Ga", 0.8333, 0.5, 0.1649], ["Ga", 0.0, 0.8333, 0.1649], ["Ga", 1.0, 0.3333, 0.1649], ["N", 0.0, 0.5, 0.1785], ["N", 0.1667, 0.8333, 0.1785], ["N", 0.0, 0.0, 0.1785], ["N", 0.1667, 0.3333, 0.1785], ["N", 0.3333, 0.6667, 0.1785], ["N", 0.3333, 0.1667, 0.1785], ["N", 0.5, 0.5, 0.1785], ["N", 0.6667, 0.8333, 0.1785], ["N", 0.5, 0.0, 0.1785], ["N", 0.6667, 0.3333, 0.1785], ["N", 0.8333, 0.6667, 0.1785], ["N", 0.8333, 0.1667, 0.1785], ["Ga", 0.0, 0.5, 0.2199], ["Ga", 0.1667, 0.8333, 0.2199], ["Ga", 0.0, 0.0, 0.2199], ["Ga", 0.1667, 0.3333, 0.2199], ["Ga", 0.3333, 0.6667, 0.2199], ["Ga", 0.3333, 0.1667, 0.2199], ["Ga", 0.5, 0.5, 0.2199], ["Ga", 0.6667, 0.8333, 0.2199], ["Ga", 0.5, 0.0, 0.2199], ["Ga", 0.6667, 0.3333, 0.2199], ["Ga", 0.8333, 0.6667, 0.2199], ["Ga", 0.8333, 0.1667, 0.2199], ["N", 0.1667, 0.6667, 0.2335], ["N", 0.3333, 1.0, 0.2335], ["N", 0.1667, 0.1667, 0.2335], ["N", 0.3333, 0.5, 0.2335], ["N", 0.5, 0.8333, 0.2335], ["N", 0.5, 0.3333, 0.2335], ["N", 0.6667, 0.6667, 0.2335], ["N", 0.8333, 1.0, 0.2335], ["N", 0.6667, 0.1667, 0.2335], ["N", 0.8333, 0.5, 0.2335], ["N", 0.0, 0.8333, 0.2335], ["N", 1.0, 0.3333, 0.2335], ["H", 0.3333, 1.0, 0.255], ["H", 0.1667, 0.1667, 0.255], ["H", 0.3333, 0.5, 0.255], ["H", 0.5, 0.8333, 0.255], ["H", 0.6667, 0.6667, 0.255], ["H", 0.6667, 0.1667, 0.255], ["H", 0.8333, 0.5, 0.255], ["H", 0.0, 0.8333, 0.255], ["H", 1.0, 0.3333, 0.255], ["O", 0.1178, 0.7709, 0.8224], ["O", 0.8385, 0.0668, 0.6894], ["O", 0.278, 0.4392, 0.8275], ["O", 0.2819, 0.3522, 0.7298], ["Si", 0.4266, 0.1745, 0.8288], ["O", 0.6579, 0.6098, 0.6749], ["Si", 0.2636, 0.2583, 0.7026], ["N", 0.7325, 0.3979, 0.9577], ["O", 0.3915, 0.9926, 0.9237], ["O", 0.9414, 0.1711, 0.6373], ["Si", 0.0603, 0.2294, 0.8806], ["O", 0.8144, 0.4758, 0.6727], ["N", 0.9243, 0.112, 0.8617], ["N", 0.7626, 0.2678, 0.6339], ["Si", 0.2362, 0.9686, 0.9323], ["Si", 0.8461, 0.541, 0.7454], ["Si", 0.1026, 0.4815, 0.756], ["O", 0.5584, 0.1103, 0.6761], ["Si", 0.7605, 0.7013, 0.8986], ["O", 0.5819, 0.7489, 0.635], ["O", 0.4843, 0.4586, 0.9616], ["O", 0.9735, 0.0345, 0.9596], ["Si", 0.059, 0.4976, 0.7029], ["O", 0.3497, 0.2601, 0.8202], ["N", 0.6536, 0.5365, 0.9132], ["Si", 0.3568, 0.4188, 0.6511], ["O", 0.7281, 0.4353, 0.7691], ["Si", 0.067, 0.5049, 0.8956], ["O", 0.8953, 0.7107, 0.8825], ["O", 0.7338, 0.8275, 0.7183], ["O", 0.6734, 0.6799, 0.7658], ["N", 0.2048, 0.223, 0.8683], ["Si", 0.5236, 0.1344, 0.9359], ["O", 0.3517, 0.94, 0.7099], ["O", 0.4918, 0.6032, 0.7273], ["O", 0.2187, 0.0019, 0.9656], ["O", 0.8324, 0.4574, 0.8191], ["O", 0.8301, 0.8459, 0.9168], ["O", 0.4686, 0.4386, 0.8628], ["O", 0.278, 0.199, 0.6341], ["O", 0.2277, 0.0861, 0.9124], ["Si", 0.8162, 0.3171, 0.9387], ["Si", 0.0438, 0.8459, 0.7539], ["O", 0.82, 0.0623, 0.7464], ["O", 0.8136, 0.252, 0.7841], ["Si", 0.1963, 0.6302, 0.9512], ["N", 0.0924, 0.6437, 0.8719], ["O", 0.2085, 0.9958, 0.6721], ["O", 0.4915, 0.2631, 0.93], ["O", 0.5114, 0.2045, 0.6247], ["Si", 0.2451, 0.0972, 0.8782], ["O", 0.918, 0.4183, 0.9127], ["Si", 0.6594, 0.6706, 0.7317], ["O", 0.3834, 0.3481, 0.6789], ["O", 0.9744, 0.3324, 0.8272], ["O", 0.6945, 0.8581, 0.9625], ["N", 0.9601, 0.4924, 0.7322], ["Si", 0.3299, 0.5136, 0.7374], ["Si", 0.4352, 0.7171, 0.6534], ["O", 0.2904, 0.1409, 0.7174], ["O", 0.1231, 0.6306, 0.6796], ["O", 0.9317, 0.7476, 0.6773], ["O", 0.6433, 0.5341, 0.8116], ["Si", 0.8968, 0.1782, 0.7698], ["Si", 0.914, 0.3915, 0.8029], ["Si", 0.0622, 0.7806, 0.8858], ["Si", 0.2361, 0.9861, 0.7052], ["Si", 0.5939, 0.1413, 0.6425], ["O", 0.4587, 0.8303, 0.6762], ["O", 0.1485, 0.929, 0.869], ["Si", 0.6468, 0.6393, 0.642], ["O", 0.6279, 0.6885, 0.8806], ["N", 0.918, 0.0941, 0.7993], ["N", 0.8039, 0.6918, 0.6283], ["O", 0.3989, 0.147, 0.8632], ["O", 0.0322, 0.1899, 0.914], ["Si", 0.1372, 0.6559, 0.6459], ["O", 0.0964, 0.3948, 0.8794], ["O", 0.3192, 0.5859, 0.962], ["N", 0.371, 0.4789, 0.912], ["O", 0.0943, 0.8769, 0.7218], ["N", 0.0987, 0.7705, 0.632], ["Si", 0.3434, 0.4605, 0.9454], ["Si", 0.0155, 0.1967, 0.9469], ["Si", 0.5115, 0.5275, 0.8923], ["N", 0.9707, 0.3503, 0.6807], ["O", 0.9422, 0.6864, 0.763], ["O", 0.1156, 0.8167, 0.9188], ["Si", 0.9318, 0.9465, 0.7973], ["O", 0.2277, 0.3985, 0.6321], ["Si", 0.1525, 0.0877, 0.6544], ["N", 0.1159, 0.1811, 0.6805], ["O", 0.0103, 0.5006, 0.6332], ["N", 0.7536, 0.5856, 0.7215], ["O", 0.514, 0.1141, 0.9701], ["Si", 0.1822, 0.9217, 0.8065], ["O", 0.0433, 0.5159, 0.7862], ["O", 0.6781, 0.1813, 0.9238], ["O", 0.5808, 0.2653, 0.8153], ["O", 0.963, 0.9278, 0.7645], ["O", 0.1842, 0.9014, 0.773], ["O", 0.5074, 0.6681, 0.8081], ["N", 0.1971, 0.532, 0.7238], ["Si", 0.752, 0.9827, 0.7169], ["O", 0.5544, 0.9912, 0.6285], ["Si", 0.9687, 0.1939, 0.6712], ["N", 0.8918, 0.2336, 0.9586], ["Si", 0.6529, 0.6758, 0.7992], ["O", 0.3429, 0.0186, 0.8156], ["Si", 0.6885, 0.4221, 0.8027], ["O", 0.1883, 0.6024, 0.9179], ["O", 0.869, 0.7568, 0.9648], ["O", 0.2986, 0.6915, 0.6329], ["Si", 0.3375, 0.5706, 0.8053], ["Si", 0.9663, 0.7979, 0.6441], ["O", 0.2775, 0.6585, 0.8251], ["N", 0.2828, 0.5359, 0.7716], ["O", 0.5084, 0.4885, 0.6305], ["O", 0.2615, 0.7835, 0.9651], ["Si", 0.7943, 0.6013, 0.6864], ["Si", 0.3251, 0.346, 0.8453], ["O", 0.0716, 0.9725, 0.8145], ["Si", 0.8345, 0.8677, 0.9504], ["N", 0.0152, 0.9653, 0.6358], ["Si", 0.8791, 0.3889, 0.6559], ["O", 0.3909, 0.569, 0.6671], ["O", 0.1843, 0.3165, 0.9595], ["Si", 0.493, 0.9672, 0.6946], ["O", 0.7924, 0.8147, 0.8108], ["O", 0.6021, 0.9758, 0.718], ["Si", 0.1613, 0.6776, 0.8395], ["O", 0.0377, 0.3083, 0.7583], ["Si", 0.6082, 0.4207, 0.9397], ["Si", 0.9317, 0.1707, 0.8307], ["O", 0.0465, 0.525, 0.9644]]}, "structure_after_r2scan": {"lattice_angstrom": [[9.567, 5.524, 0.0], [-9.567, 5.524, 0.0], [0.0, 0.0, 47.243]], "sites_fractional": [["Ga", 0.9905, 0.4945, 0.5916], ["Ga", 0.1539, 0.8291, 0.5937], ["Ga", 0.9962, 0.9989, 0.5966], ["Ga", 0.1645, 0.3297, 0.596], ["Ga", 0.3221, 0.6628, 0.59], ["Ga", 0.3379, 0.1675, 0.5988], ["Ga", 0.4919, 0.4936, 0.5888], ["Ga", 0.658, 0.832, 0.5917], ["Ga", 0.4993, 0.9986, 0.5918], ["Ga", 0.6559, 0.3173, 0.5958], ["Ga", 0.825, 0.6658, 0.5901], ["Ga", 0.8345, 0.1744, 0.6032], ["N", 0.157, 0.6627, 0.5793], ["N", 0.3262, 0.9953, 0.5821], ["N", 0.1627, 0.1646, 0.5814], ["N", 0.3271, 0.4991, 0.5793], ["N", 0.491, 0.8269, 0.5793], ["N", 0.4953, 0.3306, 0.5794], ["N", 0.6554, 0.6653, 0.5783], ["N", 0.8271, 0.0007, 0.5839], ["N", 0.6687, 0.1628, 0.5794], ["N", 0.8226, 0.4936, 0.581], ["N", 0.9932, 0.8333, 0.5786], ["N", 0.997, 0.33, 0.5824], ["Ga", 0.1647, 0.6667, 0.5381], ["Ga", 0.332, 0.0007, 0.54], ["Ga", 0.1664, 0.1662, 0.5404], ["Ga", 0.3314, 0.4988, 0.5381], ["Ga", 0.4995, 0.8334, 0.538], ["Ga", 0.4992, 0.3308, 0.5388], ["Ga", 0.6654, 0.667, 0.5376], ["Ga", 0.8342, 0.0026, 0.5409], ["Ga", 0.6689, 0.1672, 0.5394], ["Ga", 0.8307, 0.4978, 0.5391], ["Ga", 0.0001, 0.8351, 0.5385], ["Ga", 0.9988, 0.3305, 0.5404], ["N", 0.0, 0.5, 0.5254], ["N", 0.1667, 0.8333, 0.5254], ["N", 0.0, 0.0, 0.5254], ["N", 0.1667, 0.3333, 0.5254], ["N", 0.3333, 0.6667, 0.5254], ["N", 0.3333, 0.1667, 0.5254], ["N", 0.5, 0.5, 0.5254], ["N", 0.6667, 0.8333, 0.5254], ["N", 0.5, 0.0, 0.5254], ["N", 0.6667, 0.3333, 0.5254], ["N", 0.8333, 0.6667, 0.5254], ["N", 0.8333, 0.1667, 0.5254], ["Ga", 0.0, 0.5, 0.484], ["Ga", 0.1667, 0.8333, 0.484], ["Ga", 0.0, 0.0, 0.484], ["Ga", 0.1667, 0.3333, 0.484], ["Ga", 0.3333, 0.6667, 0.484], ["Ga", 0.3333, 0.1667, 0.484], ["Ga", 0.5, 0.5, 0.484], ["Ga", 0.6667, 0.8333, 0.484], ["Ga", 0.5, 0.0, 0.484], ["Ga", 0.6667, 0.3333, 0.484], ["Ga", 0.8333, 0.6667, 0.484], ["Ga", 0.8333, 0.1667, 0.484], ["N", 0.1667, 0.6667, 0.4704], ["N", 0.3333, 1.0, 0.4704], ["N", 0.1667, 0.1667, 0.4704], ["N", 0.3333, 0.5, 0.4704], ["N", 0.5, 0.8333, 0.4704], ["N", 0.5, 0.3333, 0.4704], ["N", 0.6667, 0.6667, 0.4704], ["N", 0.8333, 1.0, 0.4704], ["N", 0.6667, 0.1667, 0.4704], ["N", 0.8333, 0.5, 0.4704], ["N", 0.0, 0.8333, 0.4704], ["N", 1.0, 0.3333, 0.4704], ["Ga", 0.1667, 0.6667, 0.429], ["Ga", 0.3333, 1.0, 0.429], ["Ga", 0.1667, 0.1667, 0.429], ["Ga", 0.3333, 0.5, 0.429], ["Ga", 0.5, 0.8333, 0.429], ["Ga", 0.5, 0.3333, 0.429], ["Ga", 0.6667, 0.6667, 0.429], ["Ga", 0.8333, 1.0, 0.429], ["Ga", 0.6667, 0.1667, 0.429], ["Ga", 0.8333, 0.5, 0.429], ["Ga", 0.0, 0.8333, 0.429], ["Ga", 1.0, 0.3333, 0.429], ["N", 0.0, 0.5, 0.4154], ["N", 0.1667, 0.8333, 0.4154], ["N", 0.0, 0.0, 0.4154], ["N", 0.1667, 0.3333, 0.4154], ["N", 0.3333, 0.6667, 0.4154], ["N", 0.3333, 0.1667, 0.4154], ["N", 0.5, 0.5, 0.4154], ["N", 0.6667, 0.8333, 0.4154], ["N", 0.5, 0.0, 0.4154], ["N", 0.6667, 0.3333, 0.4154], ["N", 0.8333, 0.6667, 0.4154], ["N", 0.8333, 0.1667, 0.4154], ["Ga", 0.0, 0.5, 0.374], ["Ga", 0.1667, 0.8333, 0.374], ["Ga", 0.0, 0.0, 0.374], ["Ga", 0.1667, 0.3333, 0.374], ["Ga", 0.3333, 0.6667, 0.374], ["Ga", 0.3333, 0.1667, 0.374], ["Ga", 0.5, 0.5, 0.374], ["Ga", 0.6667, 0.8333, 0.374], ["Ga", 0.5, 0.0, 0.374], ["Ga", 0.6667, 0.3333, 0.374], ["Ga", 0.8333, 0.6667, 0.374], ["Ga", 0.8333, 0.1667, 0.374], ["N", 0.1667, 0.6667, 0.3605], ["N", 0.3333, 1.0, 0.3605], ["N", 0.1667, 0.1667, 0.3605], ["N", 0.3333, 0.5, 0.3605], ["N", 0.5, 0.8333, 0.3605], ["N", 0.5, 0.3333, 0.3605], ["N", 0.6667, 0.6667, 0.3605], ["N", 0.8333, 1.0, 0.3605], ["N", 0.6667, 0.1667, 0.3605], ["N", 0.8333, 0.5, 0.3605], ["N", 0.0, 0.8333, 0.3605], ["N", 1.0, 0.3333, 0.3605], ["H", 0.3333, 1.0, 0.3389], ["H", 0.1667, 0.1667, 0.3389], ["H", 0.3333, 0.5, 0.3389], ["H", 0.5, 0.8333, 0.3389], ["H", 0.6667, 0.6667, 0.3389], ["H", 0.6667, 0.1667, 0.3389], ["H", 0.8333, 0.5, 0.3389], ["H", 0.0, 0.8333, 0.3389], ["H", 1.0, 0.3333, 0.3389], ["Ga", 0.0068, 0.505, 0.0024], ["Ga", 0.1832, 0.8354, 0.9983], ["Ga", 0.008, 0.0013, 0.0001], ["Ga", 0.1732, 0.3351, 0.0025], ["Ga", 0.3392, 0.6665, 0.0027], ["Ga", 0.3307, 0.1468, 0.9968], ["Ga", 0.5052, 0.4953, 0.0022], ["Ga", 0.672, 0.8385, 0.0007], ["Ga", 0.5093, 0.0122, 0.0006], ["Ga", 0.6758, 0.3375, 0.9966], ["Ga", 0.8437, 0.6778, 0.9996], ["Ga", 0.8422, 0.1766, 0.9981], ["N", 0.175, 0.6676, 0.0158], ["N", 0.3396, 0.9969, 0.0151], ["N", 0.1746, 0.1676, 0.0124], ["N", 0.3409, 0.4993, 0.0146], ["N", 0.5048, 0.8387, 0.0124], ["N", 0.5008, 0.3238, 0.0113], ["N", 0.6694, 0.6672, 0.0133], ["N", 0.842, 0.0068, 0.0134], ["N", 0.6809, 0.1761, 0.0137], ["N", 0.839, 0.5078, 0.0133], ["N", 0.0159, 0.839, 0.0133], ["N", 0.0088, 0.3371, 0.0144], ["Ga", 0.1671, 0.6675, 0.0559], ["Ga", 0.3332, 0.9992, 0.0553], ["Ga", 0.1681, 0.166, 0.0546], ["Ga", 0.334, 0.4998, 0.056], ["Ga", 0.5008, 0.8351, 0.0548], ["Ga", 0.5, 0.3299, 0.0539], ["Ga", 0.6676, 0.667, 0.055], ["Ga", 0.835, 0.0022, 0.0546], ["Ga", 0.6695, 0.1689, 0.0546], ["Ga", 0.8334, 0.501, 0.0545], ["Ga", 0.0028, 0.8339, 0.0546], ["Ga", 0.0001, 0.3333, 0.0554], ["N", 0.0, 0.5, 0.0685], ["N", 0.1667, 0.8333, 0.0685], ["N", 0.0, 0.0, 0.0685], ["N", 0.1667, 0.3333, 0.0685], ["N", 0.3333, 0.6667, 0.0685], ["N", 0.3333, 0.1667, 0.0685], ["N", 0.5, 0.5, 0.0685], ["N", 0.6667, 0.8333, 0.0685], ["N", 0.5, 0.0, 0.0685], ["N", 0.6667, 0.3333, 0.0685], ["N", 0.8333, 0.6667, 0.0685], ["N", 0.8333, 0.1667, 0.0685], ["Ga", 0.0, 0.5, 0.1099], ["Ga", 0.1667, 0.8333, 0.1099], ["Ga", 0.0, 0.0, 0.1099], ["Ga", 0.1667, 0.3333, 0.1099], ["Ga", 0.3333, 0.6667, 0.1099], ["Ga", 0.3333, 0.1667, 0.1099], ["Ga", 0.5, 0.5, 0.1099], ["Ga", 0.6667, 0.8333, 0.1099], ["Ga", 0.5, 0.0, 0.1099], ["Ga", 0.6667, 0.3333, 0.1099], ["Ga", 0.8333, 0.6667, 0.1099], ["Ga", 0.8333, 0.1667, 0.1099], ["N", 0.1667, 0.6667, 0.1235], ["N", 0.3333, 1.0, 0.1235], ["N", 0.1667, 0.1667, 0.1235], ["N", 0.3333, 0.5, 0.1235], ["N", 0.5, 0.8333, 0.1235], ["N", 0.5, 0.3333, 0.1235], ["N", 0.6667, 0.6667, 0.1235], ["N", 0.8333, 1.0, 0.1235], ["N", 0.6667, 0.1667, 0.1235], ["N", 0.8333, 0.5, 0.1235], ["N", 0.0, 0.8333, 0.1235], ["N", 1.0, 0.3333, 0.1235], ["Ga", 0.1667, 0.6667, 0.1649], ["Ga", 0.3333, 1.0, 0.1649], ["Ga", 0.1667, 0.1667, 0.1649], ["Ga", 0.3333, 0.5, 0.1649], ["Ga", 0.5, 0.8333, 0.1649], ["Ga", 0.5, 0.3333, 0.1649], ["Ga", 0.6667, 0.6667, 0.1649], ["Ga", 0.8333, 1.0, 0.1649], ["Ga", 0.6667, 0.1667, 0.1649], ["Ga", 0.8333, 0.5, 0.1649], ["Ga", 0.0, 0.8333, 0.1649], ["Ga", 1.0, 0.3333, 0.1649], ["N", 0.0, 0.5, 0.1785], ["N", 0.1667, 0.8333, 0.1785], ["N", 0.0, 0.0, 0.1785], ["N", 0.1667, 0.3333, 0.1785], ["N", 0.3333, 0.6667, 0.1785], ["N", 0.3333, 0.1667, 0.1785], ["N", 0.5, 0.5, 0.1785], ["N", 0.6667, 0.8333, 0.1785], ["N", 0.5, 0.0, 0.1785], ["N", 0.6667, 0.3333, 0.1785], ["N", 0.8333, 0.6667, 0.1785], ["N", 0.8333, 0.1667, 0.1785], ["Ga", 0.0, 0.5, 0.2199], ["Ga", 0.1667, 0.8333, 0.2199], ["Ga", 0.0, 0.0, 0.2199], ["Ga", 0.1667, 0.3333, 0.2199], ["Ga", 0.3333, 0.6667, 0.2199], ["Ga", 0.3333, 0.1667, 0.2199], ["Ga", 0.5, 0.5, 0.2199], ["Ga", 0.6667, 0.8333, 0.2199], ["Ga", 0.5, 0.0, 0.2199], ["Ga", 0.6667, 0.3333, 0.2199], ["Ga", 0.8333, 0.6667, 0.2199], ["Ga", 0.8333, 0.1667, 0.2199], ["N", 0.1667, 0.6667, 0.2335], ["N", 0.3333, 1.0, 0.2335], ["N", 0.1667, 0.1667, 0.2335], ["N", 0.3333, 0.5, 0.2335], ["N", 0.5, 0.8333, 0.2335], ["N", 0.5, 0.3333, 0.2335], ["N", 0.6667, 0.6667, 0.2335], ["N", 0.8333, 1.0, 0.2335], ["N", 0.6667, 0.1667, 0.2335], ["N", 0.8333, 0.5, 0.2335], ["N", 0.0, 0.8333, 0.2335], ["N", 1.0, 0.3333, 0.2335], ["H", 0.3333, 1.0, 0.255], ["H", 0.1667, 0.1667, 0.255], ["H", 0.3333, 0.5, 0.255], ["H", 0.5, 0.8333, 0.255], ["H", 0.6667, 0.6667, 0.255], ["H", 0.6667, 0.1667, 0.255], ["H", 0.8333, 0.5, 0.255], ["H", 0.0, 0.8333, 0.255], ["H", 1.0, 0.3333, 0.255], ["O", 0.1097, 0.7765, 0.8224], ["O", 0.8336, 0.069, 0.6896], ["O", 0.2699, 0.4455, 0.8273], ["O", 0.2775, 0.3554, 0.7298], ["Si", 0.4202, 0.182, 0.8291], ["O", 0.6539, 0.6128, 0.6749], ["Si", 0.258, 0.2615, 0.7025], ["N", 0.7265, 0.4056, 0.9576], ["O", 0.3847, 0.0027, 0.9226], ["O", 0.9341, 0.172, 0.6374], ["Si", 0.0539, 0.2403, 0.8803], ["O", 0.8106, 0.4793, 0.6727], ["N", 0.9148, 0.1224, 0.8625], ["N", 0.7587, 0.2742, 0.6333], ["Si", 0.2308, 0.9801, 0.9319], ["Si", 0.8406, 0.5448, 0.7456], ["Si", 0.0965, 0.4848, 0.7558], ["O", 0.5548, 0.1145, 0.6761], ["Si", 0.7532, 0.709, 0.8987], ["O", 0.5799, 0.7534, 0.6352], ["O", 0.4773, 0.4647, 0.9617], ["O", 0.9675, 0.0443, 0.9591], ["Si", 0.0534, 0.5002, 0.703], ["O", 0.345, 0.2689, 0.8203], ["N", 0.6454, 0.544, 0.9134], ["Si", 0.3559, 0.4284, 0.6517], ["O", 0.7227, 0.4393, 0.7692], ["Si", 0.0621, 0.5157, 0.8956], ["O", 0.8881, 0.7187, 0.8828], ["O", 0.7267, 0.8298, 0.7179], ["O", 0.6669, 0.6844, 0.7659], ["N", 0.1968, 0.2313, 0.8679], ["Si", 0.5187, 0.1408, 0.9352], ["O", 0.3467, 0.9436, 0.71], ["O", 0.4861, 0.6052, 0.727], ["O", 0.2184, 0.0183, 0.9651], ["O", 0.8267, 0.4612, 0.8191], ["O", 0.823, 0.8542, 0.9169], ["O", 0.4611, 0.4486, 0.863], ["O", 0.2725, 0.1928, 0.6337], ["O", 0.2197, 0.0959, 0.9122], ["Si", 0.8102, 0.3259, 0.9383], ["Si", 0.0379, 0.8495, 0.7545], ["O", 0.816, 0.0647, 0.7467], ["O", 0.8065, 0.2558, 0.7837], ["Si", 0.1907, 0.6394, 0.9514], ["N", 0.0865, 0.6535, 0.8722], ["O", 0.1992, 0.9938, 0.6725], ["O", 0.4842, 0.2692, 0.9309], ["O", 0.5072, 0.2035, 0.6242], ["Si", 0.2372, 0.1062, 0.878], ["O", 0.9133, 0.4284, 0.9128], ["Si", 0.6537, 0.6739, 0.7319], ["O", 0.3785, 0.3521, 0.6788], ["O", 0.9694, 0.3377, 0.8266], ["O", 0.6879, 0.866, 0.9624], ["N", 0.9552, 0.4976, 0.732], ["Si", 0.3243, 0.5169, 0.7375], ["Si", 0.4342, 0.7248, 0.6535], ["O", 0.2851, 0.1439, 0.7171], ["O", 0.1194, 0.6329, 0.6795], ["O", 0.9277, 0.7495, 0.6774], ["O", 0.6378, 0.5392, 0.8116], ["Si", 0.8906, 0.182, 0.7699], ["Si", 0.9072, 0.3955, 0.8024], ["Si", 0.0556, 0.7902, 0.8858], ["Si", 0.2293, 0.9877, 0.7056], ["Si", 0.5911, 0.1442, 0.6426], ["O", 0.4551, 0.8373, 0.6761], ["O", 0.1409, 0.9378, 0.8689], ["Si", 0.6445, 0.6434, 0.6422], ["O", 0.621, 0.6974, 0.881], ["N", 0.9112, 0.0987, 0.7996], ["N", 0.8004, 0.6922, 0.6283], ["O", 0.3922, 0.1565, 0.8636], ["O", 0.0308, 0.2054, 0.914], ["Si", 0.1339, 0.6585, 0.646], ["O", 0.0915, 0.4066, 0.879], ["O", 0.3145, 0.5958, 0.9624], ["N", 0.3644, 0.4912, 0.9123], ["O", 0.0883, 0.8789, 0.7224], ["N", 0.0953, 0.7725, 0.6319], ["Si", 0.3379, 0.4694, 0.9455], ["Si", 0.0093, 0.2061, 0.9466], ["Si", 0.5037, 0.537, 0.8924], ["N", 0.9662, 0.353, 0.6804], ["O", 0.9363, 0.6898, 0.7632], ["O", 0.1085, 0.8276, 0.9189], ["Si", 0.9253, 0.9511, 0.7975], ["O", 0.2262, 0.399, 0.6321], ["Si", 0.1472, 0.0879, 0.6544], ["N", 0.1115, 0.1842, 0.68], ["O", 0.008, 0.5034, 0.6331], ["N", 0.7481, 0.5894, 0.7217], ["O", 0.516, 0.1137, 0.969], ["Si", 0.1758, 0.9285, 0.8069], ["O", 0.0358, 0.5197, 0.7857], ["O", 0.6734, 0.1938, 0.9223], ["O", 0.5739, 0.2706, 0.8153], ["O", 0.9566, 0.9311, 0.7648], ["O", 0.179, 0.9073, 0.7735], ["O", 0.5006, 0.6726, 0.8079], ["N", 0.1909, 0.5324, 0.7235], ["Si", 0.7472, 0.986, 0.7172], ["O", 0.5535, 0.9944, 0.6287], ["Si", 0.9634, 0.1957, 0.6713], ["N", 0.8834, 0.24, 0.9582], ["Si", 0.6466, 0.6806, 0.7994], ["O", 0.3356, 0.0253, 0.8164], ["Si", 0.6828, 0.4271, 0.8028], ["O", 0.1833, 0.6113, 0.9182], ["O", 0.8661, 0.7704, 0.9654], ["O", 0.2961, 0.6951, 0.6329], ["Si", 0.3308, 0.577, 0.8052], ["Si", 0.9626, 0.7995, 0.6443], ["O", 0.2699, 0.6656, 0.8245], ["N", 0.2763, 0.5412, 0.7714], ["O", 0.5054, 0.4932, 0.6306], ["O", 0.2514, 0.7931, 0.9646], ["Si", 0.7899, 0.6041, 0.6867], ["Si", 0.3186, 0.3544, 0.8452], ["O", 0.0657, 0.9799, 0.8147], ["Si", 0.8288, 0.8776, 0.9502], ["N", 0.0094, 0.9661, 0.6357], ["Si", 0.8752, 0.3926, 0.656], ["O", 0.3887, 0.5767, 0.6674], ["O", 0.1791, 0.3255, 0.9598], ["Si", 0.489, 0.9727, 0.6951], ["O", 0.7853, 0.8198, 0.8108], ["O", 0.5984, 0.9814, 0.7182], ["Si", 0.1532, 0.6826, 0.8393], ["O", 0.031, 0.3115, 0.7582], ["Si", 0.6009, 0.4274, 0.9397], ["Si", 0.9258, 0.1765, 0.8308], ["O", 0.0416, 0.5318, 0.9646]]}, "definitions": "The barrier for holes is the channel's valence edge less the insulator's, and that for electrons is the insulator's conduction edge less the channel's. By our own rule, the glass's valence edge passes over one filled level for every 20 anions, which in oxides usually puts it 0.2 to 0.7 eV under the highest, and with nitrogen can put it further. Its conduction edge passes over up to as many empty levels that are spread over fewer than ten atoms.", "run_times": ["r²SCAN and HSE06 on the channel's crystal (4 atoms): 11 s on 16 vCPUs (Intel Xeon).", "melt, quench and vibrations of the glass with PET-MAD, 6 runs (121 atoms): 1,526 to 1,768 s each on 4 vCPUs (Intel Xeon).", "r²SCAN relaxation of the glass in the DFT code, 6 runs (121 atoms): 119 to 493 s each on 16 vCPUs (AMD EPYC, Intel Xeon).", "levels of the glass in the DFT code, once with HSE06 and twice with dielectric-dependent PBE0, 6 runs (121 atoms): 172 to 542 s each on 16 vCPUs (AMD EPYC, Intel Xeon).", "melt and quench of the insulator on the channel with PET-MAD, 10 runs (303 atoms): 851 to 1,720 s each on 16 vCPUs (AMD EPYC, Intel Xeon).", "r²SCAN relaxation of the stack in the DFT code, 10 runs (393 atoms): 358 to 1,155 s each on 16 vCPUs (AMD EPYC, Intel Xeon)."]}